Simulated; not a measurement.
{"material": "amorphous SiO₂/largely crystalline HfO₂ with an oxide layer of 75% Y and 25% Mo", "family": "dipole layers between amorphous silica and largely crystalline hafnia", "design": {"dopant": "Y", "codopant": "Mo", "share": 25}, "added_cations_1e14_per_cm2": {"Mo": 1.81, "Y": 5.44}, "method": "Learned potentials made this structure. NEP89 quenched the two films, and PET-MAD relaxed them, and then, with every mass set to 25 u, melted the middle of the stack at 5000 K, held it at 3200 K for 4.5 ps, cooled it to 1400 K in 9 ps and then to 100 K, and relaxed it. r²SCAN at 500 eV (PAW, Γ point, dipole correction) then relaxed it for up to 12 steps, towards 0.12 eV/Å. Atoms tagged 0 stayed where the potentials put them, and those tagged 2 moved as one body. The undoped stacks' and crystalline oxides' values were calculated beforehand in the DFT code, with the same PAW files. A threshold shift is the vacuum step of a blank, which is the same stack with a layer of HfO₂, less this stack's.", "check_against_measurements": "This method missed its check: for six elements, differences between mean shifts were 0.32 V off, where 0.25 was allowed and predicting no change gives 0.44. That supports a large change's direction, and not its size. The other quantities are unchecked. No measured shift was compared for Mo. Measured with Y alone, in other stacks: −0.14 V for 0.1 nm of its oxide, and −0.22 V for 0.7 nm (Zheng et al., IEEE Transactions on Electron Devices, 2022).", "limits": "There is no silicon channel, gate metal or fixed charge, and the layer was put at the interface by hand. The potentials have no explicit long-range electrostatics. PET-MAD's energies favour large dipoles more than r²SCAN's do, so it probably exaggerates differences between layers. The slab's free faces can set its gap. The melt's height is fixed by an assumed volume for each oxide, which the added thickness mostly repeats.", "note": "This is one small glass. Its step scatters from glass to glass by 0.6 to 1.2 V, depending on the layer, so only the mean of many is a prediction. A state's shares are as the DFT code divides it among the atoms, and another division would give other shares.", "zero_of_the_shifts": "The blank only adds HfO₂ to HfO₂, which should shift nothing, yet its vacuum step lies 0.26 ± 0.05 V from that of the stack with no layer, for an unknown cause. So the zero of these shifts is unsure by about that much, and those from the blank were mostly more negative than the measured ones.", "threshold_shift_of_all_cells_V": {"mean": -0.419, "standard_error": 0.08, "cells": 128, "mean_from_the_stack_with_no_layer": -0.154}, "r2SCAN": {"vacuum_step_hafnia_less_silica_eV": -0.392, "slab_gap_eV": 2.17, "highest_filled_state_shares": {"Si": 0.0, "O": 0.94, "Hf": 0.06, "Mo": 0.0, "Y": 0.0}, "lowest_empty_state_shares": {"Si": 0.0, "O": 0.39, "Hf": 0.02, "Mo": 0.58, "Y": 0.01}, "threshold_shift_V": -0.46, "largest_force_left_eV_per_angstrom": 0.094, "dopants": {"Mo": {"effective_coordination_number": 4.05, "oxygen_bond_angstrom": 1.788, "share_of_its_oxygens_on_Si": 0.22, "share_of_its_oxygens_on_Hf": 0.44}, "Y": {"effective_coordination_number": 5.14, "oxygen_bond_angstrom": 2.271, "share_of_its_oxygens_on_Si": 0.4, "share_of_its_oxygens_on_Hf": 0.56}}, "Si_O_Si_bridges": 42, "oxygens_on_one_Si": 12, "O_O_bonds": 0}, "structure_from_the_learned_potentials": {"cell_angstrom": [10.5, 10.5, 30.0], "elements": "Si O Si O O O O O O Si O O O O Si Si O Si O Si O O O O Si O Si Si O O Si O O Si Si Si O O O Si O Si O O O Si Si Si Si O O O O O O O O O O O Si Si O O Si O O Si O O O O O O O Hf Hf O O Hf O O O Hf O O Hf O Hf O O Hf O Hf O O Hf Hf O O Hf O O Hf O O O O Hf Hf Hf O O O O O Hf O Hf O O O O O O O O Hf Hf O O O Hf Hf Hf O O O O O O Hf Hf O O O Mo O O O Y O O Mo O O O O O Y Y Y O O Y Y O", "tags": "00010100001101010001111001111001111101100101001000011001000111011110001111212111112121212121211111221211212122221112212222211211122122121222122211111111111111111111111", "positions_angstrom": [[9.522, 5.212, 6.701], [1.116, 10.161, 7.912], [8.882, 2.516, 6.694], [8.274, 5.455, 17.062], [2.77, 6.05, 5.869], [7.714, 1.518, 13.244], [8.828, 3.955, 5.918], [6.67, 3.954, 9.267], [2.35, 8.626, 5.987], [1.227, 9.735, 6.322], [3.219, 0.786, 12.61], [1.681, 5.932, 12.401], [7.623, 1.512, 6.427], [4.268, 7.995, 10.528], [9.323, 7.994, 6.641], [3.561, 4.479, 9.366], [2.025, 3.406, 5.606], [4.542, 7.228, 9.152], [2.175, 1.933, 7.657], [10.262, 9.075, 15.648], [8.86, 2.089, 10.947], [0.508, 1.85, 9.494], [0.779, 1.327, 11.968], [5.944, 7.46, 8.333], [6.15, 8.318, 6.953], [1.814, 3.09, 13.778], [10.299, 8.918, 12.415], [9.337, 6.785, 9.466], [2.475, 0.338, 10.104], [8.635, 5.38, 8.069], [1.447, 2.0, 6.2], [8.252, 7.976, 9.944], [7.346, 10.384, 11.018], [8.101, 2.921, 14.062], [1.03, 5.259, 11.064], [10.473, 2.302, 10.952], [1.71, 0.561, 5.479], [4.236, 3.065, 9.742], [8.111, 4.139, 13.044], [3.375, 7.465, 6.437], [9.518, 6.581, 5.859], [7.553, 1.386, 11.649], [7.717, 8.217, 6.533], [4.621, 5.654, 9.58], [3.365, 7.484, 8.062], [2.111, 4.739, 6.583], [8.761, 6.352, 15.796], [8.258, 4.146, 9.044], [6.875, 0.624, 7.594], [3.033, 4.495, 7.878], [9.944, 7.774, 8.147], [6.829, 3.187, 15.137], [0.174, 3.883, 11.302], [5.924, 9.937, 7.046], [8.842, 2.826, 8.292], [9.754, 9.744, 10.999], [4.935, 7.755, 5.982], [0.576, 4.932, 7.081], [10.242, 9.147, 5.953], [9.552, 7.508, 12.406], [8.401, 9.642, 10.005], [5.781, 2.659, 9.696], [5.98, 1.523, 8.586], [1.47, 9.242, 12.121], [1.973, 0.254, 11.666], [8.558, 5.348, 10.269], [10.227, 9.412, 14.016], [1.67, 0.915, 8.809], [10.326, 1.927, 6.323], [8.086, 10.448, 8.439], [2.325, 4.688, 10.323], [4.848, 6.428, 16.921], [3.816, 1.738, 15.351], [3.609, 9.266, 17.739], [1.357, 4.702, 24.516], [3.197, 7.583, 16.706], [8.362, 6.147, 22.986], [4.919, 9.265, 20.581], [1.218, 6.364, 20.821], [4.926, 10.342, 19.001], [3.166, 4.371, 15.739], [6.565, 9.29, 18.641], [6.605, 2.312, 22.51], [10.237, 2.195, 16.697], [1.35, 2.259, 24.454], [8.343, 8.793, 20.469], [3.106, 3.555, 24.093], [3.167, 6.94, 14.724], [6.607, 3.562, 24.097], [1.183, 3.598, 20.38], [4.86, 9.953, 24.513], [2.943, 2.365, 20.393], [10.104, 7.554, 22.495], [6.469, 7.977, 20.393], [10.263, 1.34, 18.65], [8.233, 2.45, 17.315], [10.149, 2.263, 20.419], [2.92, 2.931, 17.075], [6.61, 10.281, 22.7], [8.363, 9.959, 24.511], [6.773, 2.474, 20.378], [3.11, 5.026, 22.701], [10.042, 6.093, 18.901], [10.029, 7.56, 20.393], [10.106, 10.281, 22.689], [4.858, 1.557, 20.759], [3.105, 2.304, 22.505], [8.638, 3.555, 20.014], [4.86, 0.896, 22.991], [10.11, 8.808, 24.079], [1.358, 0.893, 22.978], [10.098, 2.308, 22.499], [3.315, 3.997, 19.029], [0.301, 6.379, 10.11], [2.664, 6.465, 18.266], [8.358, 2.266, 24.462], [4.86, 6.144, 22.99], [10.105, 5.742, 15.141], [3.111, 8.807, 24.083], [6.62, 7.56, 22.504], [3.113, 7.553, 22.5], [3.112, 10.277, 22.692], [4.854, 4.705, 24.521], [1.278, 8.647, 16.235], [0.092, 9.036, 19.164], [1.359, 7.511, 24.448], [4.896, 6.371, 20.721], [1.341, 5.22, 19.152], [8.089, 5.296, 19.035], [8.369, 7.516, 24.461], [6.609, 5.032, 22.707], [1.417, 1.093, 20.843], [8.358, 0.9, 22.984], [1.359, 6.139, 22.982], [4.81, 5.595, 18.92], [4.853, 2.262, 24.467], [8.338, 6.298, 20.846], [4.865, 7.512, 24.459], [8.359, 4.71, 24.518], [10.108, 5.026, 22.697], [5.1, 3.239, 17.158], [6.615, 8.809, 24.089], [10.105, 3.556, 24.089], [1.361, 9.953, 24.504], [9.454, 2.653, 14.918], [6.6, 6.652, 18.86], [3.368, 2.295, 13.758], [6.411, 1.392, 18.717], [0.965, 3.764, 17.48], [5.468, 6.287, 12.984], [1.52, 5.252, 14.536], [7.468, 6.323, 14.786], [9.892, 10.418, 16.553], [6.524, 2.191, 16.78], [8.356, 1.117, 20.774], [1.584, 1.475, 16.499], [6.234, 2.187, 11.162], [9.156, 7.95, 16.1], [6.187, 0.62, 16.244], [3.635, 7.196, 12.43], [5.319, 5.334, 15.01], [7.754, 6.164, 12.594], [3.19, 1.298, 18.662], [6.232, 4.176, 19.441], [1.489, 10.251, 17.96], [8.592, 10.151, 18.791], [4.518, 3.514, 13.321]]}, "structure_after_r2SCAN": {"cell_angstrom": [10.5, 10.5, 30.0], "elements": "Si O Si O O O O O O Si O O O O Si Si O Si O Si O O O O Si O Si Si O O Si O O Si Si Si O O O Si O Si O O O Si Si Si Si O O O O O O O O O O O Si Si O O Si O O Si O O O O O O O Hf Hf O O Hf O O O Hf O O Hf O Hf O O Hf O Hf O O Hf Hf O O Hf O O Hf O O O O Hf Hf Hf O O O O O Hf O Hf O O O O O O O O Hf Hf O O O Hf Hf Hf O O O O O O Hf Hf O O O Mo O O O Y O O Mo O O O O O Y Y Y O O Y Y O", "tags": "00010100001101010001111001111001111101100101001000011001000111011110001111212111112121212121211111221211212122221112212222211211122122121222122211111111111111111111111", "positions_angstrom": [[9.522, 5.212, 6.701], [1.116, 10.161, 7.912], [8.882, 2.516, 6.694], [8.087, 5.628, 16.659], [2.77, 6.05, 5.869], [7.716, 1.59, 13.17], [8.828, 3.955, 5.918], [6.67, 3.954, 9.267], [2.35, 8.626, 5.987], [1.227, 9.735, 6.322], [3.189, 0.753, 12.576], [1.619, 5.919, 12.229], [7.623, 1.512, 6.427], [4.313, 8.105, 10.455], [9.323, 7.994, 6.641], [3.519, 4.44, 9.378], [2.025, 3.406, 5.606], [4.542, 7.228, 9.152], [2.175, 1.933, 7.657], [10.137, 9.257, 15.363], [8.825, 1.998, 10.855], [0.491, 1.834, 9.454], [0.733, 1.264, 11.916], [5.944, 7.46, 8.333], [6.15, 8.318, 6.953], [1.803, 3.182, 13.491], [10.292, 8.904, 12.194], [9.333, 6.774, 9.439], [2.506, 0.366, 10.077], [8.635, 5.38, 8.069], [1.447, 2.0, 6.2], [8.196, 7.954, 9.869], [7.363, 10.297, 11.031], [8.031, 3.122, 13.756], [0.968, 5.16, 10.96], [10.428, 2.245, 10.907], [1.71, 0.561, 5.479], [4.246, 3.057, 9.716], [7.909, 4.256, 12.661], [3.375, 7.465, 6.437], [9.518, 6.581, 5.859], [7.534, 1.325, 11.6], [7.717, 8.217, 6.533], [4.502, 5.678, 9.671], [3.365, 7.484, 8.062], [2.111, 4.739, 6.583], [8.666, 6.594, 15.48], [8.258, 4.146, 9.044], [6.875, 0.624, 7.594], [3.033, 4.495, 7.878], [9.944, 7.774, 8.147], [6.784, 3.429, 14.821], [0.054, 3.832, 11.245], [5.924, 9.937, 7.046], [8.842, 2.826, 8.292], [9.797, 9.738, 10.786], [4.935, 7.755, 5.982], [0.576, 4.932, 7.081], [10.242, 9.147, 5.953], [9.569, 7.49, 12.123], [8.383, 9.617, 9.935], [5.782, 2.654, 9.69], [5.98, 1.523, 8.586], [1.478, 9.198, 11.974], [1.97, 0.241, 11.621], [8.531, 5.375, 10.237], [10.098, 9.485, 13.725], [1.67, 0.915, 8.809], [10.326, 1.927, 6.323], [8.086, 10.448, 8.439], [2.23, 4.456, 10.279], [4.727, 6.652, 16.522], [3.864, 1.852, 15.164], [3.501, 9.508, 17.358], [1.234, 4.967, 24.066], [3.079, 7.822, 16.328], [8.239, 6.412, 22.536], [4.796, 9.49, 20.162], [1.095, 6.61, 20.355], [4.804, 10.569, 18.597], [3.242, 4.471, 15.29], [6.427, 9.523, 18.199], [6.482, 2.576, 22.06], [10.21, 2.416, 16.279], [1.227, 2.523, 24.003], [8.218, 9.032, 19.998], [2.983, 3.819, 23.642], [2.883, 7.128, 14.434], [6.484, 3.826, 23.646], [1.043, 3.829, 19.886], [4.737, 10.217, 24.062], [2.823, 2.616, 19.969], [9.981, 7.819, 22.045], [6.349, 8.217, 19.944], [10.195, 1.586, 18.215], [8.194, 2.647, 16.91], [10.023, 2.485, 19.98], [2.906, 3.108, 16.697], [6.487, 10.546, 22.249], [8.24, 10.224, 24.06], [6.659, 2.708, 19.964], [2.987, 5.29, 22.25], [9.902, 6.324, 18.445], [9.898, 7.804, 19.944], [9.983, 10.545, 22.239], [4.744, 1.784, 20.33], [2.982, 2.569, 22.054], [8.518, 3.772, 19.551], [4.737, 1.16, 22.54], [9.987, 9.073, 23.628], [1.235, 1.157, 22.528], [9.976, 2.573, 22.049], [3.205, 4.222, 18.611], [0.312, 6.25, 9.934], [2.547, 6.677, 17.845], [8.235, 2.531, 24.012], [4.737, 6.408, 22.539], [10.051, 6.041, 14.898], [2.988, 9.071, 23.632], [6.497, 7.824, 22.054], [2.99, 7.817, 22.05], [2.989, 10.542, 22.242], [4.731, 4.969, 24.07], [1.148, 8.871, 15.942], [-0.041, 9.282, 18.74], [1.236, 7.776, 23.998], [4.765, 6.615, 20.286], [1.192, 5.466, 18.707], [7.946, 5.521, 18.635], [8.246, 7.78, 24.011], [6.486, 5.296, 22.257], [1.303, 1.341, 20.395], [8.235, 1.164, 22.534], [1.236, 6.403, 22.532], [4.686, 5.823, 18.506], [4.73, 2.526, 24.016], [8.215, 6.546, 20.403], [4.742, 7.777, 24.009], [8.236, 4.974, 24.067], [9.986, 5.29, 22.246], [5.084, 3.495, 16.809], [6.492, 9.074, 23.638], [9.982, 3.82, 23.638], [1.238, 10.217, 24.053], [9.449, 3.012, 14.532], [6.47, 6.883, 18.422], [3.356, 2.383, 13.561], [6.316, 1.61, 18.31], [0.936, 4.032, 16.918], [5.324, 6.34, 12.808], [1.407, 5.313, 14.36], [7.434, 6.57, 14.41], [9.773, 10.657, 16.156], [6.485, 2.377, 16.431], [8.243, 1.351, 20.329], [1.531, 1.663, 16.105], [6.21, 2.103, 11.121], [9.003, 8.183, 15.875], [6.278, 0.811, 15.821], [3.496, 7.255, 12.272], [5.378, 5.402, 14.781], [7.596, 6.305, 12.266], [3.103, 1.539, 18.254], [6.101, 4.416, 19.083], [1.394, 10.488, 17.609], [8.46, 10.387, 18.316], [4.537, 3.465, 12.95]]}, "run_times": ["melt and quench of 2 cells with the learned potential PET-MAD, 64 runs (167 atoms): 3,238 to 5,527 s each on 4 vCPUs (AMD EPYC, Intel Xeon).", "r²SCAN relaxation, 128 runs (167 atoms): 131 to 953 s each on 16 vCPUs (AMD EPYC, Intel Xeon).", "HSE06 single point, 4 runs (167 atoms): 482 to 805 s each on 16 vCPUs (AMD EPYC, Intel Xeon)."]}